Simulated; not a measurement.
{"formula": "Na2ZnSn2S6", "space_group": "Fdd2", "property": "relaxed structure and ground state", "method": {"name": "r²SCANh", "program": "dft", "in_general": "The crystal is relaxed with density functional theory in a plane-wave PAW code, using r²SCANh, a hybrid of r²SCAN with a tenth of exact exchange, with spin. DFT starts from a learned potential's guess (PET-MAD or PET-OMat) where that lies near the starting structure, and from the starting structure too where the guess goes far. A few collinear magnetic orders are tried wherever a moment survives, and the relaxation keeps the starting symmetry unless such an order lowers it. All this is at 0 K, for perfectly ordered crystals, without zero-point energy, spin–orbit coupling, a Hubbard U or long-range dispersion forces. Here r²SCAN relaxes each crystal first and searches its magnetic orders. r²SCANh then relaxes it again on a coarser k-mesh, and its energy is corrected to the usual mesh by the change that r²SCAN shows between the two. That leaves an error of about 2 meV per atom in an insulator, and up to 20 in a metal. Where both functionals give a crystal no moments and a gap of over 0.15 eV, and r²SCAN shows that the coarser mesh displaces its structure, that is corrected in the same way."}, "structure": {"cell": {"a": 13.031, "b": 23.697, "c": 7.327}, "sites": [["Na", "16b", 0.0791, 0.201, 0], ["Zn", "8a", 0, 0, 0.2416], ["Sn", "16b", 0.1226, 0.1115, 0.5141], ["S", "16b", 0.0395, 0.4218, 0.5593], ["S", "16b", 0.0553, 0.3643, 0.0719], ["S", "16b", 0.1045, 0.2664, 0.6742]], "relaxed_in": "r²SCANh", "starting_structure": "a measured one from the Crystallography Open Database", "before_relaxation": {"space_group": "Fdd2", "cell": {"a": 12.951, "b": 23.58, "c": 7.285}, "sites": [["Na", "16b", 0.0803, 0.2028, 0], ["Zn", "8a", 0, 0, 0.2381], ["Sn", "16b", 0.1234, 0.1115, 0.511], ["S", "16b", 0.0374, 0.4209, 0.5546], ["S", "16b", 0.0545, 0.364, 0.0696], ["S", "16b", 0.1035, 0.266, 0.6728]]}}, "values": {"volume_Å3_per_atom": 25.71, "density_g_per_cm3": 3.18, "formation_energy_eV_per_atom": -0.873, "band_gap_eV": 2.86, "least_direct_gap_eV": 2.86, "magnetic_order": "none"}, "measured": ["Measured at an unlisted temperature: a = 12.951 Å, b = 23.580 Å and c = 7.285 Å (Yohannan and Vidyasagar, Journal of Solid State Chemistry, 2016; COD 1561496). The relaxed volume is 1.7% larger. In the measured cell, the relaxed fractional coordinates put every atom within 0.05 Å of its measured place."], "notes_on_the_results": {"notes": ["Relaxed Na₂ZnSn₂S₆: space group Fdd2, 22 atoms in the primitive cell, 25.71 Å³ per atom, 3.18 g/cm³", "Neighbours: Na has 5 S (4 at 2.82 to 2.92 and 1 at 3.32 Å) [2 more S at 3.91 to 3.92 Å]. Zn has 4 S (2 at 2.34 and 2 at 2.35 Å) [ZnS₄ tetrahedron]. Sn has 4 S (2 at 2.37, 1 at 2.42 and 1 at 2.44 Å) [SnS₄ tetrahedron, angles 102 to 116°]. S1 has 1 Zn at 2.34 Å, 1 Sn at 2.37 Å (Zn–S–Sn 103°) and 2 Na at 2.92 and 3.32 Å. S2 has 2 Sn at 2.42 and 2.44 Å (102° apart) and 1 Na at 2.86 Å. S3 has 1 Zn at 2.35 Å, 1 Sn at 2.37 Å (Zn–S–Sn 102°) and 2 Na at 2.82 and 2.87 Å. The shortest Na–Sn distance is 3.63 Å, Zn–Sn 3.68 Å and Sn–Sn 3.79 Å.", "Formation energy: −0.873 eV per atom, from bcc Na (space group Im-3m), hcp Zn (space group P6_3/mmc), grey Sn (space group Fd-3m) and orthorhombic S₈ (space group Fddd).", "Magnetism: no moments.", "r²SCAN had relaxed the crystal to 25.78 Å³ per atom.", "Band gap (r²SCANh): 2.86 eV, direct, at Γ. On this structure r²SCAN's gap is 2.24 eV, and direct."]}, "run_times": {"this_calculation": ["r²SCAN single point, 2 runs (22 atoms): 10 s (12 k-points) and 35 s (20 k-points, spin-polarised) on 4 vCPUs (AMD EPYC).", "r²SCAN single point, 2 runs (22 atoms, 75 k-points): 9 s each on 16 vCPUs (AMD EPYC).", "r²SCAN relaxation (22 atoms, 20 k-points, 6 steps): 22 s on 16 vCPUs (AMD EPYC).", "r²SCANh relaxation (22 atoms, 12 k-points, 7 steps): 72 s on 16 vCPUs (AMD EPYC).", "r²SCAN single point with band energies (22 atoms, 20 k-points, bands at 27 k-points): 12 s on 16 vCPUs (AMD EPYC).", "r²SCAN single point with band energies, 2 runs (22 atoms, 20 k-points): 16 s (bands at 7 k-points) and 17 s (bands at 8 k-points) on 4 vCPUs (AMD EPYC).", "r²SCANh single point (22 atoms, 24 k-points): 40 s on 32 vCPUs (Intel Xeon).", "Together these used 60 vCPU-minutes."]}}